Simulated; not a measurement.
{"formula": "LiSrFeF6", "space_group": "P2_1/c", "property": "magnetic ground state among collinear orders", "method": {"name": "r²SCAN+U (U = 2.5 eV on Fe)", "program": "dft", "known_error": "On oxides and halides with a U in our tests, it told rightly whether a magnet has a net moment or is an antiferromagnet in 158 of 184, missed measured ordered moments by 0.3 μB on average, and gave an order to 10 of 11 that really have none. Its competing phases and elements may have used one too. Put on one zero, their energies agreed within 0.13 meV per atom in nine of ten, but about one magnetic run in fifty ended in another state."}, "notes": ["The moments are spins alone, and a site's is that within a sphere whose radius is about 0.4 of its atom's shortest bond.", "A label such as F1 counts that element's sites, in the structure's order.", "In our tests on five chlorides and bromides, the gap in r²SCAN with a U was up to 1.5 eV too narrow. We have tested no fluoride, whose gap may be several eV too narrow."], "caution": "Some of these results are doubtful; see the notes after them.", "values": {"magnetic_order": "antiferromagnetic", "kind_of_order_is_decided_in_this_method": false, "net_moment_μB_per_formula_unit": 0.0, "site_moments_μB": {"Fe": [4.06, -4.06], "F1": [0.07, -0.07], "F2": [0.1, -0.1], "F3": [0.09, -0.09], "F4": [0.09, -0.09], "F5": [0.1, -0.1], "F6": [0.08, -0.08]}, "list_of_orders": [{"order": "spins opposed in none of the Fe–Fe pairs at 4.87 Å, all at 5.31 Å and none at 5.66 Å", "energy_meV_per_magnetic_atom": -0.3}, {"order": "spins opposed in none of the Fe–Fe pairs at 4.87 Å, all at 5.31 Å and all at 5.66 Å", "energy_meV_per_magnetic_atom": -0.2}, {"order": "spins opposed in half of the Fe–Fe pairs at 4.87 Å, all at 5.31 Å and all at 5.66 Å", "energy_meV_per_magnetic_atom": -0.1}, {"order": "the ground state's order (spins opposed in none of the Fe–Fe pairs at 4.87 Å, none at 5.31 Å and all at 5.66 Å)", "energy_meV_per_magnetic_atom": -0.1}, {"order": "spins opposed in all of the Fe–Fe pairs at 4.87 Å, none at 5.31 Å and none at 5.66 Å", "energy_meV_per_magnetic_atom": 0.0}, {"order": "parallel spins", "energy_meV_per_magnetic_atom": 0}]}, "structure": {"cell": {"a": 5.306, "b": 8.696, "c": 10.228, "beta": 92.68}, "sites": [["Li", "4e", 0.2039, 0.0814, 0.2598], ["Sr", "4e", 0.2504, 0.7005, 0.5029], ["Fe", "4e", 0.2932, 0.0828, 0.7399], ["F", "4e", 0.0247, 0.0406, 0.8632], ["F", "4e", 0.11, 0.2331, 0.6393], ["F", "4e", 0.1293, 0.5861, 0.148], ["F", "4e", 0.3834, 0.2421, 0.3519], ["F", "4e", 0.4053, 0.5939, 0.8566], ["F", "4e", 0.5125, 0.5371, 0.363]], "relaxed_in": "r²SCAN+U (U = 2.5 eV on Fe)", "starting_structure": "a calculated one from the Materials Project"}, "ground_state": {"method": "r²SCAN+U", "program": "dft", "energy_above_hull_meV_per_atom": 0}, "notes_on_the_results": {"notes": ["By their coarse meshes of k-points, the list's energies can be several meV off.", "The lowest orders that were compared lie within 1 meV per magnetic atom of each other, so in this method the crystal would order only below about 10 K, if at all, unless other pairs of spins couple more strongly.", "The magnetic order is undecided, since the lowest states are too close to rank with confidence. One of them has a net moment of 2.5 μB per formula unit, and the values are for another. Spins are parallel out to 5.36 Å, and opposed in all of the Fe–Fe pairs at 5.66 Å and in all at 5.84 Å. The spins form alternating (001) layers, 5.1 Å apart.", "This is the lowest state found from 14 collinear starts. The list's distances and energies, per Fe, are from rougher runs with fewer k-points, on the structure relaxed from parallel spins. With the full k-points, and relaxed only where that promised a gain, this state lies 0.1 meV per Fe below parallel spins. Relaxing this order promised next to no gain, so its structure is the one to which the parallel start relaxed. The order that is lowest in the list has no final run to set against this one, so the pattern of the opposed spins is in doubt. In the rougher runs, an opposed order at 0.0 meV per Fe has a gap in r²SCAN+U that is 0.07 eV wider than parallel spins'. The list leaves out further states, from −0.1 up."]}}